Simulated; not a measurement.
{"formula": "Cu2GeS3", "space_group": "Imm2", "property": "orbital make-up of the electronic states", "method": {"name": "r²SCAN, with Löwdin's projections of the states", "program": "our DFT code", "known_error": "In our tests on 61 crystals, our DFT code and VASP agreed within 0.05 eV on a centre and 1 point on a share nine times in ten, but another choice of orbitals often changes a share by 10 to 60% of itself, and typically moves a centre by 0.1 eV, or by 0.3 for an early metal's d and 0.7 for a metal's p."}, "notes": ["Our DFT code projects the states on free atoms' orbitals, made orthogonal by Löwdin's method, and our own script averages over energy, so counts and shares are approximate.", "A shell's centre is the mean energy of the middle 80% of its filled states, over all its element's atoms, and its marks are the means around their 10% and 90% points. Its count includes its share of the bonds, so a formally empty shell has one too.", "Energies are from the Fermi level, and states are counted down to −12 eV, or −17 for Ge 4s, Ge 4p and S 3p. A shell may have gaps between its marks, so its centre is a mean and needn't be a level. Weight in a distant band can pull a mark far out, and the centre too.", "Densities of states are of both spins, and are converged to about 5%, except beside narrow peaks and in dips. Those at the Fermi level are averaged over about 0.1 eV, so beside a steep edge they take in its tail.", "The rest of the states lies in shells that aren't named, such as most elements' outer s, or in no orbital, as between the atoms. Most metals' empty p shells aren't projected on, so their neighbours' counts and shares take in part of that weight.", "The remaining notes are on the crystal's structure and ground state.", "r²SCAN puts Cu's and Ag's filled d levels too high, so such a compound's gap is typically 0.6 to 1.1 eV too narrow, and can close."], "structure": {"cell": {"a": 3.748, "b": 11.104, "c": 5.277}, "sites": [["Cu", "4d", 0, 0.3334, 0], ["Ge", "2a", 0, 0, 0.0305], ["S", "2b", 0, 0.5, 0.2591], ["S", "4d", 0, 0.1678, 0.2563]], "relaxed_in": "r²SCAN", "starting_structure": "a calculated one from the Materials Project"}, "values": {"filled_shells": {"Cu 3d": {"electrons_per_atom": 9.7, "centre_eV": -2.36, "lower_mark_eV": -4.5, "upper_mark_eV": -1.1}, "Ge 4s": {"electrons_per_atom": 1.3, "centre_eV": -10.88, "lower_mark_eV": -15.9, "upper_mark_eV": -5.1}, "Ge 4p": {"electrons_per_atom": 2.1, "centre_eV": null, "lower_mark_eV": null, "upper_mark_eV": -2.5}, "S 3p": {"electrons_per_atom": 4.7, "centre_eV": -4.71, "lower_mark_eV": -7.2, "upper_mark_eV": -1.3}}, "states_at_the_fermi_level_per_eV_per_atom": 0.036, "mean_states_per_eV_per_atom_in_ranges_from_the_fermi_level": {"−1.5 to 0 eV": 0.63, "−0.3 to 0 eV": 0.1, "0 to 0.3 eV": 0.044, "0 to 1.5 eV": 0.18}, "shares_at_the_fermi_level_percent": {"S 3p": 46, "Cu 3d": 40, "Ge 4p": 5, "Ge 4s": 4, "the rest": 5}, "states_at_the_fermi_level_per_eV_per_atom_of_its_element": {"Cu 3d": 0.043, "Ge 4s": 0.008, "Ge 4p": 0.011, "S 3p": 0.033}}, "ground_state": {"method": "r²SCAN", "program": "our DFT code", "energy_above_hull_meV_per_atom": 11, "magnetic_order": "none"}, "notes_on_the_results": {"notes": ["Part of Ge 4p lies far down, among the s bands, which pull its lower mark down to −14.7 eV, and can pull its centre too, which comes out at −7.42 eV, so neither is given as a value.", "Within 1.5 eV of the Fermi level the density of states, per eV and atom and averaged over about 0.1 eV, is highest (1.15) at −1.30 eV. It stays above half of that from −2.73 to −0.63 eV. Within 1.5 eV of the Fermi level it is lowest (0.025) at +0.05 eV."]}, "run_times": {"this_property": ["Our DFT code, r²SCAN single point with density of states (6 atoms, 10×10×10 k-mesh, 19×19×19 k-mesh for the density of states): 61 s on 16 vCPUs (AMD EPYC)."]}}